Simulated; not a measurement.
{"formula": "Sr2ZnZrS5", "space_group": "Cmc2_1", "property": "spin–orbit splittings at the band edges", "method": {"name": "r²SCAN with spin–orbit coupling", "program": "dft", "known_error": "In our tests on 11 semiconductors with no atom heavier than tellurium, r²SCAN's split-off energies were typically 5% under the measured ones (in Carrier and Wei, arXiv:cond-mat/0403409), while its gaps are usually too narrow, and its spin splittings have had only one test against measurement (Sakano et al., arXiv:1205.3005)."}, "notes": ["The bands, and so the gap, were made self-consistent with spin–orbit coupling, with no atom moved.", "Coordinates of k are in the reciprocal axes of the conventional cell.", "The remaining notes are on the crystal's structure and ground state.", "The gap in r²SCAN is typically 20 to 30% too narrow, by our tests."], "values": {"r²SCAN_gap_without_the_coupling_eV": 1.21, "r²SCAN_gap_with_the_coupling_eV": 1.2, "valence_top_at": "Γ", "conduction_bottom_at": "zone-boundary point k = (0, 1, 0)", "valence_spin_splitting_meV": 0, "valence_spin_splitting_coefficient_α_eV_Å": 0.05, "conduction_spin_splitting_meV": 0, "conduction_spin_splitting_coefficient_α_eV_Å": "under 0.05"}, "structure": {"cell": {"a": 3.896, "b": 17.251, "c": 12.275}, "sites": [["Sr", "4a", 0, 0.1079, 0], ["Sr", "4a", 0, 0.1251, 0.371], ["Zn", "4a", 0, 0.4451, 0.237], ["Zr", "4a", 0, 0.2106, 0.6656], ["S", "4a", 0, 0.0595, 0.6343], ["S", "4a", 0, 0.2851, 0.0246], ["S", "4a", 0, 0.3045, 0.3075], ["S", "4a", 0, 0.3546, 0.6798], ["S", "4a", 0, 0.4999, 0.4029]], "relaxed_in": "r²SCAN", "starting_structure": "a calculated one from the Alexandria database"}, "ground_state": {"method": "r²SCAN", "program": "dft", "energy_above_hull_meV_per_atom": 20, "magnetic_order": "none"}, "notes_on_the_results": {"notes": ["Without the coupling, the valence edge at Γ has three levels within 218 meV. With it, the second pair of levels there lies 75 meV lower than the first, and the third 232 meV lower. The closest fit to one threefold level has a split-off energy of 67 meV. That doesn't count as a value, since unrelated levels can fit an energy so far under their spread by chance.", "Without the coupling, the conduction edge isn't a threefold level that lies clear of the other bands, so it gets no split-off energy.", "Spins at the valence edge: the band's two branches lie within 1 meV of each other. Near Γ they part by 2αk, with a linear coefficient α of 0.05 eV Å along [0 1 0], under 0.05 along [1 0 0], and next to nothing at right angles to both. The spins turn the opposite way to k as k goes round the point, in Dresselhaus's pattern. Their component along any one axis makes up at most 83% of their squared length, with each direction of k weighted by its splitting squared. Rashba's pattern makes up 13% of the spins' squared length, with the same weights.", "Spins at the conduction edge: the band's two branches lie within 1 meV of each other. Near the zone-boundary point k = (0, 1, 0) they have no splitting that is linear in k, or one with a coefficient under 0.05 eV Å."]}, "run_times": {"this_property": ["r²SCAN+SOC single point with band energies (18 atoms, 24 k-points, with a search for the band edges over many further k-points): 95 s on 16 vCPUs (AMD EPYC)."]}}